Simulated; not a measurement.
{"formula": "Cr2NiRh6", "space_group": "Fmmm", "property": "magnetic ground state among collinear orders", "method": {"name": "r²SCAN", "program": "dft", "known_error": "On metals of V to Ni other than oxides and halides in our tests, it told rightly whether a magnet has a net moment or is an antiferromagnet in 82 of 96, made strong magnets' net moments 14% too large on average, and gave moments to 13 of 22 that have no magnetic order. Its competing phases and elements may have used any of our builds. Put on one zero, their energies agreed within 0.13 meV per atom in nine of ten, but about one magnetic run in fifty ended in another state."}, "notes": ["The moments are spins alone, and a site's is that within a sphere whose radius is about 0.4 of its atom's shortest bond.", "A label such as Rh1 counts that element's sites, in the structure's order.", "The polarisation is averaged over about 0.1 eV.", "Moments that are too large can reverse the polarisation's sign, as they do in iron.", "r²SCAN puts the magnetic metals Cr, Fe and Co too low in energy beside many of their compounds, so one that has been made can seem unstable, most of all where that element is among its competing phases.", "In our tests r²SCAN made most magnetic metals' net moments too large, a few by over half. A weak moment can be several times too large, and even a large one may not be real."], "caution": "Some of these results are doubtful; see the notes after them.", "structure": {"cell": {"a": 3.786, "b": 11.061, "c": 11.38}, "sites": [["Cr", "8i", 0, 0, 0.3413], ["Ni", "4a", 0, 0, 0], ["Rh", "8h", 0, 0.3362, 0], ["Rh", "16m", 0, 0.1598, 0.1682]], "relaxed_in": "r²SCAN", "starting_structure": "a calculated one from the Alexandria database"}, "values": {"magnetic_order": "ferrimagnetic", "kind_of_order_is_decided_in_this_method": true, "net_moment_μB_per_formula_unit": 1.95, "magnetisation_T": 0.19, "site_moments_μB": {"Cr": 2.45, "Ni": -0.59, "Rh1": -0.51, "Rh2": -0.45}, "spin_polarisation_at_fermi_level_percent": 36, "list_of_orders": [{"order": "parallel spins on Cr with Ni and Rh1 opposed", "energy_meV_per_magnetic_atom": 0}, {"order": "spins opposed in all of the Cr–Cr pairs at 2.81 Å, all at 3.61 Å and all at 5.85 Å", "energy_meV_per_magnetic_atom": 14.4}, {"order": "spins opposed in all of the Cr–Cr pairs at 2.81 Å, none at 3.61 Å and none at 5.85 Å", "energy_meV_per_magnetic_atom": 15.0}, {"order": "spins opposed in all of the Cr–Cr pairs at 2.81 Å, none at 3.61 Å and all at 5.85 Å", "energy_meV_per_magnetic_atom": 18.3}]}, "ground_state": {"method": "r²SCAN", "program": "dft", "energy_above_hull_meV_per_atom": 62}, "notes_on_the_results": {"notes": ["By their coarse meshes of k-points, the list's energies can be several meV off.", "Spins are opposed in all of the Cr–Ni pairs at 2.62 Å and in none of the Cr–Cr pairs at 2.81 Å.", "This is the lowest state found from 13 collinear starts. The list's distances and energies, per Cr or Ni atom, are from rougher runs with fewer k-points, on the structure relaxed from parallel spins. With the two compared states relaxed and with the full k-points, the best other state whose large spins aren't parallel lies 4.2 meV per Cr or Ni atom higher. The list leaves out further states, from +34 up."]}}